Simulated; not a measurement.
{"formula": "V3Ni12Al", "space_group": "P4/mmm", "property": "magnetic ground state among collinear orders", "method": {"name": "r²SCAN", "program": "dft", "known_error": "On metals of V to Ni other than oxides and halides in our tests, it told rightly whether a magnet has a net moment or is an antiferromagnet in 82 of 96, made strong magnets' net moments 14% too large on average, and gave moments to 13 of 22 that have no magnetic order. Its competing phases and elements may have used any of our builds. Put on one zero, their energies agreed within 0.13 meV per atom in nine of ten, but about one magnetic run in fifty ended in another state."}, "notes": ["The moments are spins alone, and a site's is that within a sphere whose radius is about 0.4 of its atom's shortest bond.", "A label such as V1 counts that element's sites, in the structure's order.", "Plain r²SCAN's moments in the antiferromagnetic metals that we tested were about right where the measured ones are large, but 1 to 2 μB too high where those are about 2 μB or less. Plain r²SCAN also gives moments, small or large, to many metals that have no magnetic order."], "caution": "Some of these results are doubtful; see the notes after them.", "values": {"magnetic_order": "antiferromagnetic", "kind_of_order_is_decided_in_this_method": true, "net_moment_μB_per_formula_unit": 0.0, "site_moments_μB": {"V1": [1.11, -1.11], "V2": [0.6, -0.6]}, "list_of_orders": [{"order": "the ground state's order (spins opposed in all of the V1–V1 pairs at 3.52 Å and all of the V2–V2 pairs at 6.97 Å)", "energy_meV_per_magnetic_atom": -11.0}, {"order": "spins opposed in all of the V1–V1 pairs at 3.52 Å and none of the V2–V2 pairs at 6.97 Å", "energy_meV_per_magnetic_atom": -10.7}, {"order": "parallel spins", "energy_meV_per_magnetic_atom": 0}]}, "structure": {"cell": {"a": 3.522, "c": 14.097}, "sites": [["V", "1a", 0, 0, 0], ["V", "2g", 0, 0, 0.2526], ["Ni", "1c", 0.5, 0.5, 0], ["Ni", "1d", 0.5, 0.5, 0.5], ["Ni", "2h", 0.5, 0.5, 0.2495], ["Ni", "4i", 0, 0.5, 0.1259], ["Ni", "4i", 0, 0.5, 0.3728], ["Al", "1b", 0, 0, 0.5]], "relaxed_in": "r²SCAN", "starting_structure": "a calculated one from the Alexandria database"}, "ground_state": {"method": "r²SCAN", "program": "dft", "energy_above_hull_meV_per_atom": 35}, "notes_on_the_results": {"notes": ["By their coarse meshes of k-points, the list's energies can be several meV off.", "Spins are opposed in all of the V1–V1 pairs at 3.52 Å and in all of the V2–V2 pairs at 3.52 Å.", "This is the lowest state found from 14 collinear starts. The list's distances and energies, per V, are from rougher runs with fewer k-points, on the structure relaxed from parallel spins. With the full k-points, and relaxed only where that promised a gain, this state lies 10.8 meV per V below parallel spins. Relaxing this order promised next to no gain, so its structure is the one to which the parallel start relaxed. The list leaves out further states, from +1.1 up."]}}